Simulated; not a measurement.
{"formula": "Na2MnIn2O6", "space_group": "C2/m", "property": "band gap", "method": {"name": "HSE06, without phonons or spin–orbit coupling", "program": "dft", "known_error": "In our tests on 44 magnetic insulators of 3d metals, HSE06 missed the measured gap, mostly an edge of absorption, by 0.7 eV on average, and was usually too wide."}, "notes": ["Whether the gap is direct is judged in the zone of the magnetic cell, which is twice as large as the crystal's primitive cell and folds its bands.", "Excitations within a partly filled d shell can absorb light far below this gap.", "HSE06 with spin–orbit coupling isn't set up here for magnets.", "Spin–orbit coupling, which is left out, may change this gap.", "The remaining notes are on the crystal's structure and ground state.", "r²SCAN+U can choose the wrong magnetic order, or give one to a crystal that really has none."], "values": {"band_gap_eV": 3.69, "gap_type": "indirect", "least_direct_gap_eV": 3.77, "band_gap_with_spin_orbit_eV": null, "sizes_of_the_largest_moments_within_atomic_spheres_μB": {"Mn": 2.75}}, "structure": {"cell": {"a": 5.448, "b": 9.307, "c": 5.754, "beta": 107.08}, "sites": [["Na", "4g", 0, 0.1609, 0], ["Mn", "2c", 0, 0, 0.5], ["In", "4h", 0, 0.3357, 0.5], ["O", "4i", 0.2338, 0, 0.3064], ["O", "8j", 0.2089, 0.1531, 0.6954]], "relaxed_in": "r²SCAN+U (U = 1.7 eV on Mn)", "starting_structure": "a calculated one from the Alexandria database"}, "ground_state": {"method": "r²SCAN+U", "program": "dft", "energy_above_hull_meV_per_atom": 56, "band_gap_eV": 2.56, "magnetic_order": "antiferromagnetic"}, "run_times": {"this_property": ["HSE06 single point with band energies (22 atoms, 32 k-points, bands at 5 k-points, spin-polarised): 53 s on 16 vCPUs (Intel Xeon)."]}}